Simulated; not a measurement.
{"formula": "Pd2BiTe", "space_group": "Pbcm", "property": "electric field gradients and quadrupole couplings", "method": {"name": "r²SCAN", "program": "our DFT code", "known_error": "In our tests on 74 crystals, 83 quadrupole couplings of various elements lay typically 10% from the measured ones, and within 25% four times in five, though small ones can be far off."}, "notes": ["The gradients are for atoms at rest. Vzz is the tensor's principal value of largest size. A coupling is the size of eQVzz/h, for the isotope's tabulated quadrupole moment Q (Stone, IAEA, INDC(NDS)-0833, 2021, and for Bi arXiv:2503.19488). A site's number counts its element's sites in the structure's order. The gradients are calculated with harder PAW data than usual, which can change the gradients at elements other than Bi by about a tenth.", "Spin–orbit coupling is left out, which can move the gradients at and beside Bi and Te. In our tests it moved some heavy elements' by next to nothing, and Bi's in Bi₂Se₃ by over half."], "caution": "Some of these results are doubtful; see the notes after them.", "values": {"sites": {"Pd1": {"Vzz_1e21_V_per_m2": -3.54, "asymmetry": 0.34, "isotope": "105Pd", "quadrupole_coupling_size_MHz": 56.6, "highest_NQR_line_MHz": 16.6}, "Pd2": {"Vzz_1e21_V_per_m2": -4.86, "asymmetry": 0.25, "isotope": "105Pd", "quadrupole_coupling_size_MHz": 77.5, "highest_NQR_line_MHz": 23.0}, "Bi": {"Vzz_1e21_V_per_m2": 13.2, "asymmetry": 0.61, "Vzz_axis": "along c", "isotope": "209Bi", "quadrupole_coupling_size_MHz": 135, "highest_NQR_line_MHz": 21.7}, "Te": {"Vzz_1e21_V_per_m2": null}}}, "structure": {"cell": {"a": 8.463, "b": 7.329, "c": 5.72}, "sites": [["Pd", "4c", 0.1164, 0.25, 0], ["Pd", "4c", 0.6369, 0.25, 0], ["Bi", "4d", 0.3794, 0.0916, 0.25], ["Te", "4d", 0.129, 0.5709, 0.25]], "relaxed_in": "r²SCAN", "starting_structure": "a calculated one from the Alexandria database"}, "ground_state": {"method": "r²SCAN", "program": "our DFT code", "energy_above_hull_meV_per_atom": 9, "magnetic_order": "none"}, "notes_on_the_results": {"notes": ["In 10²¹ V/m², Vzz comes out as −1.26 (asymmetry 0.43) at Te. That isn't given as a value, since it changes much with the k-points.", "At Bi, a coarser mesh of k-points changes the gradient by 7%.", "By Löwdin's projections, Bi's p orbital along the axis of Vzz holds 1.00 electrons, and the two across it 1.05 each on average. These counts move charge from anions to cations, so they compare only between sites with like neighbours, and to about 0.03 electron. In our tests an imbalance of under 0.2 electron followed the gradient poorly.", "The gradient at Pd1 and Pd2 is what is left of large parts that cancel. In our repeats of gradients over 0.3 × 10²¹ V/m² that passed our other checks, our DFT code's and VASP's sizes differed by over a quarter at 3 of 36 sites of Pd and 12 of 55 of Pt.", "At Pd1 and Pd2, a coarser mesh of k-points may change the gradient by up to a quarter, or by 0.04 × 10²¹ V/m² where it is small.", "The remaining notes are on the crystal's structure and ground state.", "The crystal lies 9 meV per atom above another structure of this formula, one built by analogy with a form of Pd₂SbTe, in space group P-6m2."]}, "run_times": {"this_property": ["Our DFT code, r²SCAN single point with electric field gradients, 2 runs (16 atoms, 800 eV cutoff): 44 s (240 k-points) and 2.0 min (540 k-points) on 16 vCPUs (Intel Xeon).", "Our DFT code, r²SCAN single point (16 atoms, 240 k-points): 31 s on 16 vCPUs (Intel Xeon).", "Together these used 52 vCPU-minutes."]}}